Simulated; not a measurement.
{"formula": "CsCuWS4", "space_group": "P2_1/m", "property": "relaxed structure and formation energy", "method": {"name": "r²SCAN+rVV10", "program": "dft"}, "notes": ["A learned potential took the relaxation's first steps, and DFT finished it. No distortion of lower symmetry was looked for, except any that an order of spins or orbitals brings, so the crystal may be unstable against one.", "The values with spin–orbit coupling rest on a further run, with no atom moved. All the others leave it out.", "The hull is built from a list of measured and predicted phases of these elements, in the same method. Most of those were relaxed by a learned potential and then loosely by DFT, which in a few left the potential's cell as it was.", "In our tests the cohesive energies of 22 transition metals missed by 0.4 eV per atom on average, and a compound carries its elements' errors in proportion.", "A label such as S1 counts that element's sites, in the structure's order.", "The formation energy is relative to bcc Cs, fcc Cu, bcc W and orthorhombic S₈.", "r²SCAN+rVV10 puts Cu's and Ag's filled d levels too high, so such a compound's gap is typically 0.6 to 1.1 eV too narrow, and can close."], "values": {"formation_energy_eV_per_atom": -0.864, "energy_above_hull_meV_per_atom": 41, "cohesive_energy_eV_per_atom": 4.52, "band_gap_eV": 1.66, "gap_is_direct": false, "least_direct_gap_eV": 1.99, "density_g_per_cm3": 4.48, "volume_Å3_per_atom": 26.9, "magnetic_order": "none", "formation_energy_with_spin_orbit_eV_per_atom": -0.856, "band_gap_with_spin_orbit_eV": 1.63, "least_direct_gap_with_spin_orbit_eV": 1.96, "dimensions_of_bonding": 3, "is_polar": false, "nearest_neighbours_Å": {"W–S": 2.19, "Cu–S": 2.28, "Cs–S": 3.51}, "neighbours": {"Cs": "9 S at 3.51 to 3.71 Å [2 more S at 4.44 Å]", "Cu": "4 S (1 at 2.28, 2 at 2.30 and 1 at 2.31 Å) and 2 W at 2.72 and 2.73 Å [CuS₄ tetrahedron, angles 103 to 113°]", "W": "4 S (1 at 2.19, 2 at 2.21 and 1 at 2.24 Å) and 2 Cu at 2.72 and 2.73 Å [WS₄ tetrahedron]", "S1": "1 W at 2.24 Å, 1 Cu at 2.31 Å (W–S–Cu 74°) and 4 Cs (1 at 3.51, 1 at 3.53 and 2 at 3.71 Å)", "S2": "1 W at 2.19 Å, 1 Cu at 2.28 Å (W–S–Cu 75°) and 1 Cs at 3.53 Å", "S3": "1 W at 2.21 Å, 1 Cu at 2.30 Å (W–S–Cu 74°) and 2 Cs at 3.63 and 3.66 Å"}, "lowest_mixture_of_other_formulas": [{"formula": "Cs2WS4", "space_group": "Pnma", "share_of_atoms": 0.5, "formation_energy_eV_per_atom": -1.219, "structure_is_from": "the Materials Project"}, {"formula": "CuS", "space_group": "R-3m", "share_of_atoms": 0.286, "formation_energy_eV_per_atom": -0.291, "structure_is_from": "our own calculations"}, {"formula": "WS2", "space_group": "P6_3/mmc", "share_of_atoms": 0.214, "formation_energy_eV_per_atom": -0.916, "structure_is_from": "the Materials Project"}], "energy_above_that_mixture_meV_per_atom": 25}, "structure": {"cell": {"a": 5.458, "b": 7.383, "c": 9.728, "beta": 106.13}, "sites": [["Cs", "2e", 0.1979, 0.25, 0.3629], ["Cu", "2e", 0.6485, 0.25, 0.7964], ["W", "2e", 0.1493, 0.25, 0.7958], ["S", "2e", 0.8134, 0.25, 0.6014], ["S", "2e", 1.0064, 0.25, 0.9851], ["S", "4f", 0.3849, 0.0067, 0.7971]], "relaxed_in": "r²SCAN+rVV10", "before_relaxation": {"source": "a calculated one from the Alexandria database", "space_group": "P2_1/m", "cell": {"a": 5.516, "b": 7.883, "c": 10.217, "beta": 105.32}, "sites": [["Cs", "2e", 0.1873, 0.25, 0.3439], ["Cu", "2e", 0.6384, 0.25, 0.7819], ["W", "2e", 0.139, 0.25, 0.7818], ["S", "2e", 0.8113, 0.25, 0.5961], ["S", "2e", 0.9912, 0.25, 0.9627], ["S", "4f", 0.3749, 0.0205, 0.7839]]}}, "notes_on_the_results": {"notes": ["Through its 4 S, Cu shares edges with 2 W. Through its 4 S, W shares edges with 2 Cu. That count leaves out Cs.", "The crystal lies 41 meV per atom above another structure of this formula, one from our own calculations in space group I-4. That structure has a formation energy of −0.905 eV per atom and 26.1 Å³ per atom, and is listed with 7 atoms in its primitive cell. On its own mesh of k-points, that structure's gap is 1.9 eV in r²SCAN+rVV10.", "The CuS in the mixture lies 8 meV per atom below a measured form, which is in space group P6_3/mmc (COD 9009723).", "No moments survive from a start with parallel spins.", "The band gap is indirect, from the zone-boundary point k = (0.5, 0, 0) to Γ. The least direct gap lies at a point near k = (0.45, 0, 0.09). Here k is in the reciprocal axes of the conventional cell."], "on_the_method": {"known_error": "On compounds with a large volume per atom in our tests, it missed measured formation enthalpies by 0.06 eV per atom and volumes by 1.7% on average. Its competing phases and elements may have used any of our builds. Put on one zero, their energies agreed within 0.13 meV per atom in nine of ten, but about one magnetic run in fifty ended in another state."}}, "run_times": {"relaxation_and_ground_state": ["The learned potential PET-MAD, first guess at the structure, which DFT may not use (14 atoms): 13 s on 4 vCPUs (Intel Xeon).", "r²SCAN+rVV10 single point, 2 runs (14 atoms): 12 s (16 k-points) and 33 s (24 k-points, spin-polarised) on 4 vCPUs (Intel Xeon).", "r²SCAN+rVV10 single point (14 atoms, 108 k-points): 11 s on 16 vCPUs (Intel Xeon).", "r²SCAN+rVV10 relaxation (14 atoms, 24 k-points, 7 steps): 7 s on 16 vCPUs (AMD EPYC).", "r²SCAN+rVV10 single point with band energies, 3 runs (14 atoms, 24 k-points): from 8 s (bands at 22 k-points) to 11 s (bands at 76 k-points) on 16 vCPUs (Intel Xeon), summing to 28 s.", "r²SCAN+rVV10+SOC single point with band energies (14 atoms, 16 k-points, bands at 15 k-points): 14 s on 16 vCPUs (Intel Xeon).", "Together these used 20 vCPU-minutes."]}}